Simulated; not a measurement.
{"property": "hyperfine couplings of a paramagnetic defect, as ESR and ENDOR would see them", "host": "4H-SiC", "formula": "SiC", "defect": "Cl on a site of C next to a vacancy of Si", "symbol": "Cl_C–v_Si", "charge": 2, "spin_S": "3/2", "lies_on": "the hexagonal site of Si and the quasi-cubic site of C", "method": "Every coupling is calculated by DFT, and not measured, in the plane-wave PAW program VASP 6.6.1 (a patched build), with the tensors as in Szász, Hornos, Marsman and Gali (Phys. Rev. B 88, 075202). Each is under its method's name: the screened hybrid HSE06; DD-PBE0, an unscreened hybrid with a share of 1/ε∞ = 0.151 of exact exchange (with ε∞ from r²SCAN in our DFT code); the meta-GGA r²SCAN; or the GGA PBEsol. With less exact exchange a trapped carrier tends to spread further. The cell has 160 sites, on r²SCAN's lattice from our DFT code, with the Γ point alone, a cutoff of 400 eV and the PAW files C, Cl_GW and Si_GW. The starting structure and the spin came from an earlier search over sites, shapes and spins, in r²SCAN and HSE06 in our DFT code. HSE06 relaxed it at that spin, aiming at forces under 0.05 eV/Å. Each method was then made self-consistent at that one structure and spin, from HSE06's orbitals. To show the one k-point's error, which is probably smaller in the hybrids, PBEsol was also run on a 2×2×2 Monkhorst–Pack mesh. The contact term includes VASP's perturbative term for the core's polarisation at C, which VASP finds with a GGA's potential in every method. It leaves out the frozen core's polarisation at Cl and Si. The calculation is scalar-relativistic, with no spin–orbit coupling, and so has no g shift and no orbital term. It has no vibrations either. Nuclear spins, moments and abundances are from EasySpin's table, after Stone (IAEA INDC(NDS)-0658 and 0650).", "lab_check": "For nuclei other than transition-metal guests' own, the method passed its check against 73 measured couplings of 45 centres: HSE06's median error in a coupling's size was 7%, with 65 within 30%. DD-PBE0's was 7%, r²SCAN's 10% and PBEsol's 19%. HSE06's median error in 16 measured quadrupole couplings' sizes was 8%, and 58 of 71 centres had the point group of their source's model. Signs weren't checked, and many of the measured values were read from abstracts or from others' tables. Another 8 measured centres have no finished calculation.", "known_error": "In tests in HSE06 on a few centres, the largest coupling of the atom with the most spin changed by up to 7% in a cell twice as large (5 centres, in SiC, AlN, Si₃N₄ and HfO₂), by up to 3% with a higher cutoff and finer grids (9 centres), and by under 1% when relaxed further (10). In the first two of those tests, weaker couplings changed by up to 11% and 6%. All of those were at the Γ point. For five more centres in smaller cells of InGaZnO₄, In₂O₃ and ZnO, three of them at a mean-value point, the higher cutoff and finer grids changed none by over 4%. In narrower gaps the spin reaches further, and the errors are larger: for Se⁺ in Si, in PBEsol, 512 sites on a mesh changed the nearest Si's coupling by about 20%, and a weaker one by over a factor of two. Each PAW file was tested on a few small radicals or free ions, against all-electron X2C in PySCF in the same functional, with the coupling's operator by our own code. Each isotope below has VASP's error in a for the worst test with s-like spin, and for the worst with pure p or d spin, whose a comes from polarisation alone, where there was such a test. Those errors are percentages of the all-electron HSE06 value, and a positive one lies on the side away from zero. With p or d spin, much of r²SCAN's and PBEsol's difference from HSE06 in a is this error in the core's treatment, so b and the atoms' spins compare the functionals more fairly. The field gradients weren't tested in that way. Quadrupole couplings of B, Zn, Ga, Ge and In may be somewhat off. Searching 61 defects again, with three times the random moves, found a lower state at 7 of their 183 stable charges (4%).", "definitions": "Couplings are for H = S·A·I, with the state's whole spin S, and include the sign of the isotope's magnetic moment. The isotropic part a is the contact term. The axial part b is half of the dipolar principal value of largest size, so an axial tensor has a + 2b along its axis and a − b across it. At g = 2, 28.0 MHz splits a line by 1 mT. Vzz is the electric field gradient's principal value of largest size, and η is |Vxx − Vyy|/|Vzz|. In the methods other than HSE06, b and Vzz are from the principal values whose axes lie nearest to HSE06's. An atom's spin is the net spin, in electrons, of all the space that is nearer to it than to any other atom, so a vacancy's is shared among its neighbours. The parts by angular momentum are those within its PAW sphere, which misses much of a diffuse orbital and can take in some of a neighbour's. Places are in Å from the defect's middle. They and the axes are in the Cartesian frame of the primitive cell below. A small v is a vacancy.", "notes": ["The search's lowest state has opposed spins, whose couplings one determinant can't give, so the state with those spins parallel is given by our choice.", "Another state, with Sz = 1/2, was relaxed too, and in HSE06 lies 0.09 eV below this one, which is too close to tell which is the ground state. That one has opposed spins, and so is a mixture of spin states, whose own energies usually lie further apart."], "structure_in_HSE06": {"in_words": "One Cl lies on a 4-fold site of C, with 3 Si at 2.29 to 2.34 Å. A 4-fold site of Si is empty, 1.60 Å from the Cl.", "atoms_as_element_x_y_z_spin": ["Cl -0.65 0.38 -0.28 0.06", "C 2.38 0.64 -0.43 0.76", "C 0.64 -2.38 -0.44 0.76", "C 0.64 -0.37 2.41 0.76", "Si -0.87 2.55 0.39 0.00", "Si -2.65 -0.52 0.38 0.00", "Si -0.87 0.50 -2.61 0.00"]}, "spin_on_all_atoms_by_element": {"HSE06": {"C": 2.78, "Cl": 0.06, "Si": 0.16}, "DD-PBE0": {"C": 2.75, "Cl": 0.06, "Si": 0.18}, "r²SCAN": {"C": 2.81, "Cl": 0.06, "Si": 0.13}, "PBEsol": {"C": 2.69, "Cl": 0.07, "Si": 0.24}, "PBEsol on the mesh": {"C": 2.69, "Cl": 0.07, "Si": 0.24}}, "isotopes": {"³⁵Cl": {"I": "3/2", "γ/2π_MHz/T": 4.177, "Q_barn": -0.0817, "natural_abundance_percent": 75.78, "tests_on_radicals": {"with s-like spin": {"all_electron_a_in_HSE06_MHz": 75.1, "VASP's_error_percent": {"HSE06": 2, "r²SCAN": -10, "PBEsol": 9}}, "with pure p spin": {"all_electron_a_in_HSE06_MHz": -17.0, "VASP's_error_percent": {"HSE06": -28, "r²SCAN": 82, "PBEsol": -97}}, "VASP's_error_in_b_in_HSE06_percent": 0}}, "¹³C": {"I": "1/2", "γ/2π_MHz/T": 10.708, "natural_abundance_percent": 1.07, "tests_on_radicals": {"with s-like spin": {"all_electron_a_in_HSE06_MHz": 288, "VASP's_error_percent": {"HSE06": 1, "r²SCAN": 9, "PBEsol": 5}}, "with pure p spin": {"all_electron_a_in_HSE06_MHz": 83.2, "VASP's_error_percent": {"HSE06": 5, "r²SCAN": 40, "PBEsol": 19}}, "VASP's_error_in_b_in_HSE06_percent": 3}}, "²⁹Si": {"I": "1/2", "γ/2π_MHz/T": -8.465, "natural_abundance_percent": 4.6832, "tests_on_radicals": {"with s-like spin": {"all_electron_a_in_HSE06_MHz": -416, "VASP's_error_percent": {"HSE06": 1, "r²SCAN": -5, "PBEsol": 2}}, "with pure p spin": {"all_electron_a_in_HSE06_MHz": -145, "VASP's_error_percent": {"HSE06": 3, "r²SCAN": -15, "PBEsol": 8}}, "VASP's_error_in_b_in_HSE06_percent": -1}}}, "about_the_shells": "No symmetry was imposed on the runs. The approximate point group has those of the crystal's operations that keep the nearby atoms within 0.07 Å (0.2 Å in a flexible network, if its bonds match), and the main spins and their couplings within 15%, in HSE06 or on a mesh if one was run. Spins and tensors are averaged over it, since the supercell and its k-point often have less symmetry than the defect. Where they split like nuclei by more than that, the group found is too low. A shell is the nuclei of one element that lie about as far from the defect's middle and whose principal values match within about 5% of the largest, by symmetry or by chance. Its values are their mean, and its place, neighbours and axis are those of one of them. Only the defect's own atoms, those with the most spin and the most strongly coupled are given, and none that lies nearly as close to the defect's image in the next cell. The values are for one frozen structure, whose spin can be gathered on fewer atoms than ESR finds. A real centre that hops or tunnels between like distortions shows their average, and one on another of the host's sites may differ.", "approximate_point_group": "Cs", "shells": [{"nucleus": "³⁵Cl", "count": 1, "role": "the defect's own", "place_Å": "-0.65 0.38 -0.28", "from_the_nearest_atom_with_the_most_spin_Å": 3.04, "neighbours": "3 Si at 2.29 to 2.34 Å", "spin_on_each_atom": {"HSE06": 0.063, "DD-PBE0": 0.064, "r²SCAN": 0.063, "PBEsol": 0.07, "PBEsol on the mesh": 0.067}, "spin_in_its_sphere_in_HSE06": {"s": 0.006, "p": 0.027, "d": 0.005}, "isotropic_a_MHz": {"HSE06": 18.4, "DD-PBE0": 17.7, "r²SCAN": 19.6, "PBEsol": 16.2, "PBEsol on the mesh": 18.4}, "axial_b_MHz": {"HSE06": 2.0, "DD-PBE0": 2.05, "r²SCAN": 2.13, "PBEsol": 2.18, "PBEsol on the mesh": 1.85}, "principal_values_in_HSE06_MHz": [22.4, 16.5, 16.2], "axis_of_b_in_HSE06": "0.83 -0.48 0.28", "quadrupole_coupling_eQVzz/h_MHz": {"HSE06": 12.3, "DD-PBE0": 12.1, "r²SCAN": 11.8, "PBEsol": 11.5, "PBEsol on the mesh": 11.5}, "η_in_HSE06": 0.12}, {"nucleus": "¹³C", "count": 3, "role": "the one with the most spin in HSE06", "place_Å": "2.38 0.64 -0.43", "neighbours": "3 Si at 1.84 to 1.85 Å", "spin_on_each_atom": {"HSE06": 0.757, "DD-PBE0": 0.736, "r²SCAN": 0.75, "PBEsol": 0.673, "PBEsol on the mesh": 0.677}, "spin_in_its_sphere_in_HSE06": {"s": 0.026, "p": 0.364}, "isotropic_a_MHz": {"HSE06": 32.8, "DD-PBE0": 30.2, "r²SCAN": 50.4, "PBEsol": 25.6, "PBEsol on the mesh": 26.0}, "core's_part_of_a_in_HSE06_MHz": -24.6, "axial_b_MHz": {"HSE06": 21.4, "DD-PBE0": 21.0, "r²SCAN": 21.7, "PBEsol": 18.9, "PBEsol on the mesh": 19.0}, "principal_values_in_HSE06_MHz": [75.6, 11.5, 11.3], "axis_of_b_in_HSE06": "0.82 0.47 -0.33"}, {"nucleus": "²⁹Si", "count": 1, "place_Å": "-0.91 0.53 2.83", "from_the_nearest_atom_with_the_most_spin_Å": 1.84, "neighbours": "4 C at 1.84 to 1.90 Å", "spin_on_each_atom": {"HSE06": 0.012, "DD-PBE0": 0.013, "r²SCAN": 0.008, "PBEsol": 0.016, "PBEsol on the mesh": 0.016}, "spin_in_its_sphere_in_HSE06": {"s": -0.004, "p": -0.008, "d": 0.012}, "isotropic_a_MHz": {"HSE06": 11.8, "DD-PBE0": 10.8, "r²SCAN": 11.9, "PBEsol": 8.83, "PBEsol on the mesh": 8.93}, "axial_b_MHz": {"HSE06": 0.29, "DD-PBE0": 0.25, "r²SCAN": 0.25, "PBEsol": 0.14, "PBEsol on the mesh": 0.17}, "principal_values_in_HSE06_MHz": [12.3, 11.8, 11.2]}, {"nucleus": "²⁹Si", "count": 4, "place_Å": "2.21 2.32 0.30", "from_the_nearest_atom_with_the_most_spin_Å": 1.84, "neighbours": "4 C at 1.84 to 1.89 Å", "spin_on_each_atom": {"HSE06": 0.01, "DD-PBE0": 0.011, "r²SCAN": 0.006, "PBEsol": 0.015, "PBEsol on the mesh": 0.015}, "spin_in_its_sphere_in_HSE06": {"s": -0.004, "p": -0.008, "d": 0.011}, "isotropic_a_MHz": {"HSE06": 11.0, "DD-PBE0": 10.0, "r²SCAN": 11.0, "PBEsol": 8.23, "PBEsol on the mesh": 8.27}, "axial_b_MHz": {"HSE06": 0.23, "DD-PBE0": 0.2, "r²SCAN": 0.2, "PBEsol": 0.14, "PBEsol on the mesh": 0.13}, "principal_values_in_HSE06_MHz": [11.4, 10.9, 10.6], "axis_of_b_in_HSE06": "0.86 0.50 -0.03"}, {"nucleus": "²⁹Si", "count": 2, "place_Å": "2.21 0.53 2.81", "from_the_nearest_atom_with_the_most_spin_Å": 1.85, "neighbours": "4 C at 1.85 to 1.90 Å", "spin_on_each_atom": {"HSE06": 0.01, "DD-PBE0": 0.012, "r²SCAN": 0.007, "PBEsol": 0.015, "PBEsol on the mesh": 0.015}, "spin_in_its_sphere_in_HSE06": {"s": -0.004, "p": -0.009, "d": 0.011}, "isotropic_a_MHz": {"HSE06": 11.1, "DD-PBE0": 10.2, "r²SCAN": 11.2, "PBEsol": 8.5, "PBEsol on the mesh": 8.38}, "axial_b_MHz": {"HSE06": -0.13, "DD-PBE0": -0.13, "r²SCAN": -0.07, "PBEsol": -0.11, "PBEsol on the mesh": -0.14}, "principal_values_in_HSE06_MHz": [11.3, 11.1, 10.8]}, {"nucleus": "²⁹Si", "count": 2, "place_Å": "3.74 -0.38 0.29", "from_the_nearest_atom_with_the_most_spin_Å": 1.85, "neighbours": "4 C at 1.85 to 1.89 Å", "spin_on_each_atom": {"HSE06": 0.01, "DD-PBE0": 0.011, "r²SCAN": 0.006, "PBEsol": 0.015, "PBEsol on the mesh": 0.016}, "spin_in_its_sphere_in_HSE06": {"s": -0.004, "p": -0.009, "d": 0.012}, "isotropic_a_MHz": {"HSE06": 11.0, "DD-PBE0": 10.1, "r²SCAN": 11.0, "PBEsol": 8.3, "PBEsol on the mesh": 8.22}, "axial_b_MHz": {"HSE06": 0.12, "DD-PBE0": 0.1, "r²SCAN": 0.11, "PBEsol": 0.06, "PBEsol on the mesh": 0.05}, "principal_values_in_HSE06_MHz": [11.2, 10.9, 10.8], "axis_of_b_in_HSE06": "0.78 0.56 -0.28"}, {"nucleus": "¹³C", "count": 4, "place_Å": "5.28 0.52 -0.35", "from_the_nearest_atom_with_the_most_spin_Å": 2.91, "neighbours": "4 Si at 1.88 to 1.89 Å", "spin_on_each_atom": {"HSE06": 0.044, "DD-PBE0": 0.046, "r²SCAN": 0.047, "PBEsol": 0.052, "PBEsol on the mesh": 0.05}, "spin_in_its_sphere_in_HSE06": {"s": 0.003, "p": 0.025}, "isotropic_a_MHz": {"HSE06": 6.18, "DD-PBE0": 5.87, "r²SCAN": 7.15, "PBEsol": 5.26, "PBEsol on the mesh": 5.3}, "core's_part_of_a_in_HSE06_MHz": -1.58, "axial_b_MHz": {"HSE06": 1.64, "DD-PBE0": 1.71, "r²SCAN": 1.77, "PBEsol": 1.88, "PBEsol on the mesh": 1.77}, "principal_values_in_HSE06_MHz": [9.47, 4.58, 4.5], "axis_of_b_in_HSE06": "0.96 0.22 -0.15"}, {"nucleus": "¹³C", "count": 3, "place_Å": "-0.90 -4.84 -0.35", "from_the_nearest_atom_with_the_most_spin_Å": 2.9, "neighbours": "4 Si at 1.88 to 1.89 Å", "spin_on_each_atom": {"HSE06": 0.042, "DD-PBE0": 0.044, "r²SCAN": 0.044, "PBEsol": 0.049, "PBEsol on the mesh": 0.05}, "spin_in_its_sphere_in_HSE06": {"s": 0.003, "p": 0.024}, "isotropic_a_MHz": {"HSE06": 5.91, "DD-PBE0": 5.6, "r²SCAN": 6.79, "PBEsol": 4.98, "PBEsol on the mesh": 5.21}, "core's_part_of_a_in_HSE06_MHz": -1.51, "axial_b_MHz": {"HSE06": 1.56, "DD-PBE0": 1.62, "r²SCAN": 1.67, "PBEsol": 1.74, "PBEsol on the mesh": 1.75}, "principal_values_in_HSE06_MHz": [9.04, 4.39, 4.3], "axis_of_b_in_HSE06": "0.28 0.95 0.15"}], "zero_field_splitting": {"about": "It's for H = D(Sz² − S(S+1)/3) + E(Sx² − Sy²), and has only the electrons' magnetic dipole interaction, in one spin-polarised determinant. That leaves out spin–orbit coupling, which matters beside heavier atoms, or where two spins share one atom or a diatomic. It isn't corrected for spin contamination, which can change it by tens of per cent. A D or an E under about 150 MHz can be wholly the supercell's, and where E is near D/3, D's sign means little. Unless symmetry makes it zero, a small E beside a large D is rough, and is given only as a bound. It missed its check against 8 measured centres in diamond, SiC and h-BN: HSE06's median error in D's size was 42%, with 6 too large, and PBEsol's was 23%.", "D_MHz": {"HSE06": 1340, "DD-PBE0": 1262, "r²SCAN": 1390, "PBEsol": 1090}, "size_of_E_MHz": {"HSE06": 8, "DD-PBE0": 8, "r²SCAN": 5, "PBEsol": 3}, "axis_in_HSE06": "0.82 -0.47 0.34"}, "agreement_between_methods": {"about": "Each is against HSE06. The overlap is 1 − Σ|s − s′|/Σ(|s| + |s′|) over all atoms, and is 1 where their spins are the same. The counts and the mean are over the shells above that have a principal value of 5 MHz or more in HSE06, and the mean is of the changes' sizes, in the principal value whose axis lies nearest to that of HSE06's largest.", "DD-PBE0": {"overlap_of_the_atoms'_spins": 0.98, "shells_with_the_same_sign_of_a": "8 of 8", "same_strongest_shell": true, "mean_change_in_the_largest_principal_value_percent": 6}, "r²SCAN": {"overlap_of_the_atoms'_spins": 0.98, "shells_with_the_same_sign_of_a": "8 of 8", "same_strongest_shell": true, "mean_change_in_the_largest_principal_value_percent": 7}, "PBEsol": {"overlap_of_the_atoms'_spins": 0.92, "shells_with_the_same_sign_of_a": "8 of 8", "same_strongest_shell": true, "mean_change_in_the_largest_principal_value_percent": 17}}, "host_crystal": {"space_group": "P6_3mc", "primitive_cell_Å": ["3.0779 0.0000 0.0000", "-1.5390 2.6655 0.0000", "0.0000 0.0000 10.0772"], "supercell_matrix": [[0, 4, 0], [2, -1, -1], [-5, -2, 0]], "nearest_image_Å": 12.3}, "run_times": ["a rough start in PBEsol or PBEsol+U, an HSE06 relaxation, and the couplings in HSE06 and then in the three other methods, and in PBEsol on a mesh, in VASP (159 atoms): 4,217 s on 16 vCPUs (AMD EPYC).", "a rough start in PBEsol or PBEsol+U and an HSE06 relaxation of the other state, in VASP (159 atoms): 1,903 s on 16 vCPUs (AMD EPYC)."]}